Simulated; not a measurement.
{"formula": "Sr(AsF3)(AsF6)2", "space_group": "P2_12_12_1", "property": "electric field gradients and quadrupole couplings", "method": {"name": "r²SCAN", "program": "dft", "known_error": "In our tests on 74 crystals, 83 quadrupole couplings of various elements lay typically 10% from the measured ones, and within 25% four times in five, though small ones can be far off."}, "notes": ["The gradients are for atoms at rest. Vzz is the tensor's principal value of largest size. A coupling is the size of eQVzz/h, for the isotope's tabulated quadrupole moment Q (Stone, IAEA, INDC(NDS)-0833, 2021). A site's number counts its element's sites in the structure's order.", "The remaining notes are on the crystal's structure and ground state.", "The gap of a halide in r²SCAN is typically 25 to 35% too narrow, by our tests."], "caution": "The crystal's structure or ground state is in some doubt; see the notes after the results.", "structure": {"cell": {"a": 10.161, "b": 10.685, "c": 11.488}, "sites": [["Sr", "4a", 0.0021, 0.1353, 0.3694], ["As", "4a", 0.0452, 0.2588, 0.0193], ["As", "4a", 0.2389, 0.062, 0.6524], ["As", "4a", 0.2454, 0.5563, 0.849], ["F", "4a", -0.0109, 0.2051, 0.1561], ["F", "4a", 0.0113, 0.9104, 0.4469], ["F", "4a", 0.1441, 0.1411, 0.547], ["F", "4a", 0.128, 0.6093, 0.7556], ["F", "4a", 0.1205, 0.9505, 0.6709], ["F", "4a", 0.1559, 0.6172, 0.9677], ["F", "4a", 0.1676, 0.4132, 0.8611], ["F", "4a", 0.1751, 0.1544, 0.7599], ["F", "4a", 0.1588, 1.0127, 0.255], ["F", "4a", 0.1335, 0.4904, 0.4438], ["F", "4a", 0.1607, 0.5009, 0.2313], ["F", "4a", 0.1355, 0.8251, 0.1324], ["F", "4a", 0.1725, 0.2985, 0.3362], ["F", "4a", 0.1877, 1.0236, 0.0423], ["F", "4a", 0.2014, 0.2858, 0.0694]], "relaxed_in": "r²SCAN", "starting_structure": "a guess, made by putting other elements into another crystal's structure, and relaxing or resizing it with learned potentials"}, "values": {"sites": {"Sr": {"Vzz_1e21_V_per_m2": -1.4, "asymmetry": 0.75, "isotope": "87Sr", "quadrupole_coupling_size_MHz": 10.3, "highest_NQR_line_MHz": 1.64}, "As1": {"Vzz_1e21_V_per_m2": -29.0, "asymmetry": 0.22, "Vzz_axis": "at 47° to its shortest bond (to F)", "isotope": "75As", "quadrupole_coupling_size_MHz": 218, "highest_NQR_line_MHz": 110}, "As2": {"Vzz_1e21_V_per_m2": 5.74, "asymmetry": 0.77, "Vzz_axis": "towards a neighbouring F", "isotope": "75As", "quadrupole_coupling_size_MHz": 43.2, "highest_NQR_line_MHz": 23.6}, "As3": {"Vzz_1e21_V_per_m2": -7.32, "asymmetry": 0.59, "Vzz_axis": "towards a neighbouring F", "isotope": "75As", "quadrupole_coupling_size_MHz": 55.0, "highest_NQR_line_MHz": 29.1}, "F1": {"Vzz_1e21_V_per_m2": 16.3, "asymmetry": 0.1}, "F2": {"Vzz_1e21_V_per_m2": 16.6, "asymmetry": 0.1}, "F3": {"Vzz_1e21_V_per_m2": 19.0, "asymmetry": 0.04}, "F4": {"Vzz_1e21_V_per_m2": 22.0, "asymmetry": 0.03}, "F5": {"Vzz_1e21_V_per_m2": 21.2, "asymmetry": 0.04}, "F6": {"Vzz_1e21_V_per_m2": 19.0, "asymmetry": 0.04}, "F7": {"Vzz_1e21_V_per_m2": 20.6, "asymmetry": 0.08}, "F8": {"Vzz_1e21_V_per_m2": 21.5, "asymmetry": 0.03}, "F9": {"Vzz_1e21_V_per_m2": 19.0, "asymmetry": 0.03}, "F10": {"Vzz_1e21_V_per_m2": 21.3, "asymmetry": 0.0}, "F11": {"Vzz_1e21_V_per_m2": 19.0, "asymmetry": 0.03}, "F12": {"Vzz_1e21_V_per_m2": 19.2, "asymmetry": 0.03}, "F13": {"Vzz_1e21_V_per_m2": 19.2, "asymmetry": 0.03}, "F14": {"Vzz_1e21_V_per_m2": 20.9, "asymmetry": 0.07}, "F15": {"Vzz_1e21_V_per_m2": 16.9, "asymmetry": 0.04}}}, "ground_state": {"method": "r²SCAN", "program": "dft", "energy_above_hull_meV_per_atom": 0, "magnetic_order": "none"}, "notes_on_the_results": {"notes": ["By Löwdin's projections, As1's p orbital along the axis of Vzz holds 0.79 electrons, and the two across it 0.44 each on average; As2's p orbital along the axis of Vzz holds 0.56 electrons, and the two across it 0.55 each on average; As3's p orbital along the axis of Vzz holds 0.55 electrons, and the two across it 0.56 each on average. These counts move charge from anions to cations, so they compare only between sites with like neighbours, and to about 0.03 electron. In our tests such counts followed large changes of a gradient, but not always those of about 10%.", "The remaining notes are on the crystal's structure and ground state.", "The crystal's relaxation moved far from the starting structure."]}, "run_times": {"this_property": ["r²SCAN single point with electric field gradients (76 atoms, 36 k-points): 2.4 min on 16 vCPUs (Intel Xeon).", "r²SCAN single point (76 atoms, 36 k-points): 3.3 min on 16 vCPUs (Intel Xeon).", "Together these used 90 vCPU-minutes."]}}